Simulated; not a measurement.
{"step": "CHCCH* → CHC* + CH*", "face": "Mo(110)", "about": "Part of a network of reactions for the thermal atomic layer deposition of Mo on itself. The slab was cut from the crystal at rev-vdW-DF2's lattice (a = 3.149 Å), and is 6.7 Å thick, with its lowest 50% of atoms held. In rev-vdW-DF2's tests of this slab with Cl, CO and an adatom, a finer k-mesh than the energies' moved an energy of adsorption by up to 0.03 eV (1.5%), a wider cell (where the site was the same) by 0.02 eV (0.8%), and more held layers by 0.02 eV (0.9%), where the percentages are of those energies' mean size. ", "method": "Plane-wave PAW DFT in our DFT code. rev-vdW-DF2 made the structures and vibrations, from starts that learned potentials proposed, and r²SCAN+rVV10, optB88-vdW and RPBE are single points on those structures. optB88-vdW is close kin to rev-vdW-DF2, so their agreement shows little, and RPBE has no dispersion, so it binds large fragments too weakly. A star marks what is adsorbed. Each fragment is alone in its cell on a clean face, where a film that grows is crowded and rough. Energies are electronic, with no zero-point energy unless they say so. The slab is Mo64, with its lowest 32 atoms held, in a cell of 1.12 nm² by 22.5 Å, with a dipole correction. Its k-mesh is 2×2 shifted for structures and 3×3 for energies, which are extrapolated from a Gaussian smearing of 0.2 eV. Each energy had a search for lower electronic states. rev-vdW-DF2's also tested for a magnet, and the other methods have spin only where it found one. Wavenumbers are with the slab held still, so by the reduced mass the stretch of a bond to one of its atoms is too low, by up to about half where that atom is much the lighter. Reactants and products are each at their lowest found, and apart, from runs that aren't among those timed here. Atoms count as bonded within 1.22 times the sum of their covalent radii plus 0.1 Å, and hollows of different stacking aren't told apart.", "search": "The learned potential PET-MAD began 18 scans and 40 guesses with the bonds half made, and refined the lowest, which it also tried at 24 other places. DFT tried 1 of the lowest paths, and a lower one may exist. Moves between sites and conformers are taken to be faster than the step. One calculator jumped between all these structures, which is the likely cause of any warning on its trajectory's energy.", "known_errors": ["Against 15 barriers of small molecules on Ru, Rh, Ir and NiAl, derived from measurements (three are those of functionals that match molecular beams, one of them RPBE), the mean absolute error was 0.41 eV (46% of the mean size) in rev-vdW-DF2, 0.50 (55%) in r²SCAN+rVV10, 0.35 (39%) in optB88-vdW and 0.16 (18%) in RPBE. On average rev-vdW-DF2 put the 7 from the gas 0.56 eV (77%) too low, the 5 splittings on the surface 0.29 eV (31%) too low and the 3 recombinations 0.28 eV (22%) too high. In rev-vdW-DF2, 29 differences between them of over 0.2 eV (0.87 on average) were 58% off, and 86% had the right sign. So rev-vdW-DF2 missed our pass mark (0.2 eV and 25%, with differences under 50% off and 85% right in sign). RPBE met it. Trends between faces are barely tested. No measured case had a halogen, a precursor or a large ligand, or was on Mo or a silicide.", "A random 162 steps were searched again on PET-MAD alone, about three times as hard and from another seed. In rev-vdW-DF2 its top was over 0.1 eV lower (about 14% of a typical barrier) in 24, and that much higher in 11. Only 10 of the lower ones were converged saddles that lead to the products, and those were at most 0.5 eV lower.", "As a test of the program alone, VASP made r²SCAN+rVV10 single points on the same structures for 1099 steps of smaller fragments without spin. Its barriers differed from our DFT code's by a mean 0.004 eV (0.6% of their mean size), and by at most 0.03."], "outcome": "The top is a saddle that was converged on DFT's forces, with a negative curvature along its mode. DFT relaxations from its two sides gave the structures before and after it. Those could stop at 0.05 eV/Å, so either may be a shelf and no true minimum.", "top_above_the_reactants_eV": {"rev-vdW-DF2": 0.51, "r²SCAN+rVV10": 0.51, "optB88-vdW": 0.51, "RPBE": 0.5, "range": "0.01 eV, 2% of their mean size (0.00 eV without RPBE)"}, "reaction_energy_eV": {"rev-vdW-DF2": -0.78, "r²SCAN+rVV10": -0.92, "optB88-vdW": -0.83, "RPBE": -0.83, "range": "0.14 eV, 17% of their mean size (0.14 eV without RPBE)", "signs": "agree"}, "rates": {"about": "By transition-state theory, at kT/h over the highest in free energy of the top and the two sides, with no tunnelling, diffusion or count of equivalent paths. Where two fragments meet, a constant is per site, and is to be multiplied by both coverages. The adsorbate's atoms vibrate harmonically on a rigid slab, with imaginary modes and those under 50 cm⁻¹ raised to that, which understates the entropy of what is loosely bound.", "°C": [200, 300, 400], "forward": {"rev-vdW-DF2_zero_point_change_to_the_top_eV": -0.05, "rev-vdW-DF2_prefactor_over_the_top_at_300_°C_per_s": "9.3e+12", "log10_rate_constant_per_s": {"rev-vdW-DF2": [7.9, 8.9, 9.5], "r²SCAN+rVV10": [8.0, 8.9, 9.6], "optB88-vdW": [8.0, 8.9, 9.6], "RPBE": [8.1, 9.0, 9.6], "range": [0.2, 0.1, 0.1], "range_without_RPBE": [0.1, 0.0, 0.1]}}, "backward": {"rev-vdW-DF2_zero_point_change_to_the_top_eV": -0.01, "rev-vdW-DF2_prefactor_over_the_top_at_300_°C_per_s": "7.0e+12", "log10_rate_constant_per_s": {"rev-vdW-DF2": [-0.9, 1.5, 3.2], "r²SCAN+rVV10": [-2.3, 0.4, 2.3], "optB88-vdW": [-1.3, 1.2, 3.0], "RPBE": [-1.2, 1.2, 3.0], "range": [1.4, 1.1, 0.9], "range_without_RPBE": [1.4, 1.1, 0.9]}}}, "in_rev-vdW-DF2": {"apart": {"CHCCH*": "C to 3 Mo (×3)", "CH*": "C to 4 Mo", "CHC*": "C to 3 Mo (×2)"}, "along_the_path": {"before": {"eV_against_the_top_on_the_structures_mesh": -0.54, "parting_C1–C3_Å": 1.46, "bonded": "C to 3 Mo (×3)"}, "top": {"eV_against_the_top_on_the_structures_mesh": 0.0, "parting_C1–C3_Å": 1.96, "bonded": "C to 3 Mo (×3)"}, "after": {"eV_against_the_top_on_the_structures_mesh": -0.81, "parting_C1–C3_Å": 2.92, "bonded": "C to 3 Mo (×3)"}}, "at_the_top": {"bonds_to_the_slab_Å": {"C1–Mo(s)": [2.1, 2.17, 2.36], "C3–Mo(s)": [2.06, 2.16, 2.17], "C4–Mo(s)": [2.21, 2.3, 2.32]}, "own_bonds_Å": {"C1–H2": 1.1, "C3–C4": 1.42, "C4–H5": 1.1}, "bader_charge_e": -1.89, "bader_charges_e": {"C1": -0.78, "H2": 0.07, "C3": -0.7, "C4": -0.56, "H5": 0.07}, "work_function_eV": {"clean": 4.84, "with_it": 4.61}, "d_band_centre_of_the_bonded_atoms_when_clean_eV": -0.21, "largest_move_of_a_slab_atom_Å": 0.18, "wavenumbers_cm-1": "386i 296 308 336 399 446 485 515 702 733 866 956 1172 2954 3012", "structure_Å": "C1 0.00 0.00 1.41; H2 0.02 0.10 2.50; C3 0.09 -1.95 1.32; C4 1.22 -2.75 1.60; H5 1.56 -2.96 2.63; Mo(s) -1.32 -1.11 0.08; Mo(s) 1.61 -1.08 0.07; Mo(s) 0.67 1.47 0.05; Mo(s) -0.24 -3.68 0.06; Mo(s) 2.51 -3.71 0.08"}}, "run_times": ["a search for a fragment's poses with the learned potential PET-MAD (69 atoms): 127 s on 16 vCPUs (AMD EPYC).", "a search for a step's saddles with the learned potential PET-MAD (69 atoms): 364 s on 16 vCPUs (AMD EPYC).", "rev-vdW-DF2 search for a saddle and its ends in our DFT code, with the learned potential PET-MAD choosing the steps (69 atoms): 257 s on 16 vCPUs (AMD EPYC).", "rev-vdW-DF2 relaxation of a slab in our DFT code (64 atoms): 29 s on 16 vCPUs (AMD EPYC).", "rev-vdW-DF2 single point on a slab in our DFT code, with a search for lower electronic states, 3 runs (64 to 69 atoms): 19 to 242 s each on 16 vCPUs (AMD EPYC).", "r²SCAN+rVV10 single point on a slab in our DFT code, with a search for lower electronic states, 2 runs (64 to 69 atoms): 111 to 123 s each on 16 vCPUs (AMD EPYC).", "optB88-vdW single point on a slab in our DFT code, with a search for lower electronic states, 2 runs (64 to 69 atoms): 37 to 53 s each on 16 vCPUs (AMD EPYC).", "RPBE single point on a slab in our DFT code, with a search for lower electronic states, 2 runs (64 to 69 atoms): 32 to 35 s each on 16 vCPUs (AMD EPYC).", "rev-vdW-DF2 force constants of an adsorbate by finite differences in our DFT code (69 atoms): 406 s on 16 vCPUs (AMD EPYC)."]}